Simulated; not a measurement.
{"formula": "LiY2IrO6", "space_group": "P2_1/c", "property": "Bader charges", "method": {"name": "r²SCAN, with Bader's analysis of the density", "program": "our DFT code", "known_error": "In our tests on over 100 crystals, our DFT code's and VASP's mean charges of an element differed by 0.01 e in the median, and by about 0.3 e at most, in perchlorates, where our DFT code's match a calculation with all the electrons."}, "notes": ["Sites are numbered by element in the order of the structure's list, and are given only where an element's atoms differ by 0.05 e or more.", "A Bader charge is not an oxidation state: in a salt it's usually smaller, and in an alloy it also counts how the atoms share the space.", "Our own script averages the atoms' charges, and gives any maximum of the density on a bond between two like atoms of a non-metal or metalloid to those atoms.", "The values leave out spin–orbit coupling.", "The remaining notes are on the crystal's structure and ground state.", "The magnetic orders were compared without spin–orbit coupling, which is strong on Ir, and can change which is lowest.", "r²SCAN can choose the wrong magnetic order, or give one to a crystal that really has none."], "caution": "The crystal's structure or ground state is in some doubt; see the notes after the results.", "structure": {"cell": {"a": 5.26, "b": 5.653, "c": 9.079, "beta": 123.18}, "sites": [["Li", "2a", 0, 0, 0], ["Y", "4e", 0.2228, 0.0801, 0.7438], ["Ir", "2d", 0.5, 0, 0.5], ["O", "4e", 0.1334, 0.1847, 0.4428], ["O", "4e", 0.2718, 0.7097, 0.439], ["O", "4e", 0.369, 0.0428, 0.2507]], "relaxed_in": "r²SCAN", "starting_structure": "a guess, made by putting other elements into another crystal's structure, and relaxing or resizing it with learned potentials"}, "values": {"mean_charges_e": {"Li": 0.9, "Y": 2.25, "Ir": 1.95, "O": -1.23}, "charges_of_unlike_sites_e": {"O1": -1.25, "O2": -1.19, "O3": -1.24}, "mean_basin_volumes_Å3": {"Li": 2.9, "Y": 12.1, "Ir": 11.0, "O": 12.5}}, "ground_state": {"method": "r²SCAN", "program": "our DFT code", "energy_above_hull_meV_per_atom": 6, "magnetic_order": "antiferromagnetic"}, "notes_on_the_results": {"notes": ["The remaining notes are on the crystal's structure and ground state.", "The ground state's band edges weren't searched for again with spin–orbit coupling, so its gap with that may be too wide.", "Without a U, the gap in r²SCAN of a compound with moments on an open d shell can be several times too narrow.", "By the formula's charges, its Ir has four 5d electrons, and in an octahedron spin–orbit coupling usually leaves such an ion with no moment (J = 0). So the real crystal may well have no moments on Ir, and no order of them. In our tests K₂OsBr₆ and Ba₂YIrO₆ kept their moments even with the coupling, though both are really non-magnetic (Warzanowski et al., doi:10.1103/PhysRevB.108.125120, 2023; and Hammerath et al., arXiv:1707.06027, 2017)."]}, "run_times": {"this_property": ["Our DFT code, r²SCAN single point with Bader charges (40 atoms, 240 k-points, spin-polarised): 3.2 min on 16 vCPUs (Intel Xeon)."]}}